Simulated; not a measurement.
{"formula": "Hf5RuZn4", "space_group": "P4/mmm", "property": "Bader charges", "method": {"name": "r²SCAN, with Bader's analysis of the density", "program": "our DFT code", "known_error": "In our tests on over 100 crystals, our DFT code's and VASP's mean charges of an element differed by 0.01 e in the median, and by about 0.3 e at most, in perchlorates, where our DFT code's match a calculation with all the electrons."}, "notes": ["Sites are numbered by element in the order of the structure's list, and are given only where an element's atoms differ by 0.05 e or more.", "A Bader charge is not an oxidation state: in a salt it's usually smaller, and in an alloy it also counts how the atoms share the space.", "Our own script averages the atoms' charges, and gives any maximum of the density on a bond between two like atoms of a non-metal or metalloid to those atoms.", "Electrons between the atoms, as in an electride, count as an atom's unless the density has a maximum there.", "The values leave out spin–orbit coupling."], "values": {"mean_charges_e": {"Hf": 1.2, "Ru": -1.75, "Zn": -1.07}, "charges_of_unlike_sites_e": {"Hf1": 1.08, "Hf2": 1.08, "Hf3": 1.39}, "mean_basin_volumes_Å3": {"Hf": 15.7, "Ru": 22.1, "Zn": 18.5}}, "structure": {"cell": {"a": 3.262, "c": 16.421}, "sites": [["Hf", "1a", 0, 0, 0], ["Hf", "2g", 0, 0, 0.2007], ["Hf", "2g", 0, 0, 0.4027], ["Ru", "1d", 0.5, 0.5, 0.5], ["Zn", "2h", 0.5, 0.5, 0.1002], ["Zn", "2h", 0.5, 0.5, 0.3005]], "relaxed_in": "r²SCAN", "starting_structure": "a calculated one from the Alexandria database"}, "ground_state": {"method": "r²SCAN", "program": "our DFT code", "energy_above_hull_meV_per_atom": 20, "magnetic_order": "none"}, "run_times": {"this_property": ["Our DFT code, r²SCAN single point with Bader charges (10 atoms, 484 k-points): 38 s on 4 vCPUs (AMD EPYC)."]}}